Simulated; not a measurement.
{"formula": "CaAg2O4", "space_group": "I4_1/a", "property": "dielectric response", "method": {"name": "r²SCAN perturbation theory, at 0 K", "program": "dft", "known_error": "In our tests against measurements, in r²SCAN, electronic permittivities over 5, in transition metals' compounds, were typically 16% too high (12 crystals), and static ones under 20 in those compounds were 13% off (10, mostly measured at room temperature)."}, "notes": ["In our tests on crystals that have gaps under 1.5 eV and no Pb or Bi, the electronic permittivity was up to 40% off.", "The indices and the reflectance, at normal incidence, hold well below the gap and above the vibrations, and the polarisability is by Clausius and Mossotti's relation. A single permittivity is a mean over directions, and the single index and the reflectance follow from the mean electronic permittivity. The principal indices are listed lowest first, and the birefringence is their spread.", "Tensors have x along a and y in the plane of a and b, and a Born tensor is that of the atom at its site's listed position, with a row for each direction of the field.", "The listed frequencies are harmonic, at Γ and transverse, with each degenerate set given once. Stability away from Γ wasn't calculated.", "The remaining notes are on the crystal's structure and ground state.", "In our tests on oxides and fluorides of Cu or Ag that is beyond divalent, the gap in r²SCAN was typically 45 to 65% narrower than HSE06's, which may itself be too wide."], "caution": "Some of these results are doubtful; see the notes after them.", "structure": {"origin_choice": 2, "cell": {"a": 5.939, "c": 10.056}, "sites": [["Ag", "8c", 0, 0, 0], ["Ca", "4b", 0, 0.25, 0.625], ["O", "16f", 0.1488, 0.0456, 0.8233]], "relaxed_in": "r²SCAN", "starting_structure": "a calculated one from the Materials Project"}, "values": {"static_permittivity": 11.5, "electronic_permittivity": 7.41, "ionic_permittivity": 4.09, "refractive_index": 2.72, "principal_refractive_indices": [2.539, 2.539, 3.054], "birefringence": 0.515, "reflectance_below_the_gap": 0.214, "electronic_polarisability_Å3_per_formula_unit": 14.4, "static_permittivity_tensor": [[10.5, 0, 0], [0, 10.5, 0], [0, 0, 13.5]], "electronic_permittivity_tensor": [[6.45, 0, 0], [0, 6.45, 0], [0, 0, 9.33]], "born_charges_e": [{"site": "Ag", "mean": 2.05, "tensor": [[2.77, 0.69, -0.41], [0.71, 0.85, 0.56], [0.72, 0.1, 2.54]]}, {"site": "Ca", "mean": 2.61, "tensor": [[2.68, -0.1, 0], [0.1, 2.68, 0], [0, 0, 2.46]]}, {"site": "O", "mean": -1.68, "tensor": [[-1.38, 0.3, 0.63], [0.24, -1.78, -0.55], [0.44, -0.53, -1.88]]}], "infrared_active_frequencies_cm-1": [143, 148, 158, 175, 181, 229, 327, 354, 524, 554, 595, 598], "permittivity_that_each_adds": [0.01, 0.19, 0.05, 0.82, 0.45, 0.51, 0.51, 0.14, 0.41, 0.01, 0.43, 0.55], "other_optical_frequencies_cm-1": [131, 165, 201, 205, 220, 269, 281, 283, 370, 439, 449, 472, 512, 532, 548, 580, 609], "highest_polar_longitudinal_frequency_cm-1": 651}, "ground_state": {"method": "r²SCAN", "program": "dft", "energy_above_hull_meV_per_atom": 0, "magnetic_order": "none"}, "notes_on_the_results": {"notes": ["The k-mesh may be coarse for the vibrations. It wasn't refined further, since a small error in their forces would change the static permittivity by under 4%.", "The least direct gap is only 1.43 eV in r²SCAN, whose gaps are usually too narrow, so the electronic permittivity and the figures that grow with it may be too large. In our tests r²SCAN's ε∞ was 7% above measurement in GaAs, but 29% in Cu₂O, whose band edge has d states.", "Of the 4.09 that the ions add to the mean permittivity, 0.82 comes from the vibration at 175 cm⁻¹ (kinetic energy 47% Ca and 47% Ag), 0.55 from that at 598 cm⁻¹ (84% O and 16% Ag) and 0.51 from that at 229 cm⁻¹ (56% Ag, 32% Ca and 11% O). The lowest vibration that adds 0.1 or more is at 148 cm⁻¹ (78% Ag and 16% Ca), and adds 0.19. The polar vibrations' mean frequency, weighted by what each adds and taken over inverse squares, is 240 cm⁻¹.", "The lowest optical vibration's kinetic energy is 85% Ag and 15% O, and the highest one's 89% O and 11% Ag.", "The structure's symmetry forbids piezoelectricity.", "The remaining notes are on the crystal's structure and ground state.", "Learned potentials relaxed some other structures of this formula and put them higher, and DFT didn't calculate them, so one may still be lower."]}, "run_times": {"this_property": ["r²SCAN DFPT Γ-point phonons, permittivity and Born charges with their ground state (14 atoms, 128 k-points, further k-points of its own for the field's response): 41 s on 16 vCPUs (AMD EPYC)."]}}